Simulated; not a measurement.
{"formula": "La8Sn2Si", "space_group": "C2/m", "property": "magnetic ordering temperature, exchange couplings and magnons", "method": {"name": "r²SCAN linear response, with a classical Monte Carlo", "program": "The DFT code and UppASD 6.0.2"}, "notes": ["The spins are turned slightly, with all the electrons free to relax, and the energy is mapped on E = −Σ J e·e over pairs of unit vectors, so a positive J favours parallel spins.", "The response is on a k-mesh of 315 points, with 122 empty bands and a smearing of 0.1 eV.", "The model leaves out anisotropy, which can hold a collinear order against a small gain.", "The Curie–Weiss temperature is much rougher than an ordering temperature, and can have the wrong sign where couplings compete.", "A coupling's neighbours are the number of such pairs that an atom of its first site has, on average.", "An element's sites are numbered as they come in the structure.", "The values leave out spin–orbit coupling."], "caution": "Some of these results are doubtful; see the notes after them.", "values": {"curie_temperature_K": null, "mean_field_temperature_K": 54, "curie_weiss_temperature_K": 54, "model_keeps_the_order": false, "magnon_bandwidth_meV": null, "mean_spins_with_what_they_induce_μB": {"La3": 0.39}, "chief_couplings": [{"pair": "La3–La3", "distance_Å": 3.76, "neighbours": 2, "J_meV": 6.54}, {"pair": "La3–La3", "distance_Å": 5.37, "neighbours": 2, "J_meV": -0.27}, {"pair": "La3–La3", "distance_Å": 5.46, "neighbours": 2, "J_meV": 0.16}, {"pair": "La3–La3", "distance_Å": 8.47, "neighbours": 2, "J_meV": -0.49}, {"pair": "La3–La3", "distance_Å": 8.84, "neighbours": 4, "J_meV": 0.28}, {"pair": "La3–La3", "distance_Å": 9.36, "neighbours": 2, "J_meV": 0.61}, {"pair": "La3–La3", "distance_Å": 10.0, "neighbours": 2, "J_meV": 0.11}, {"pair": "La3–La3", "distance_Å": 10.74, "neighbours": 2, "J_meV": -0.51}]}, "structure": {"cell": {"a": 19.74, "b": 5.37, "c": 7.028, "beta": 108.18}, "sites": [["La", "4i", 0.0846, 0, 0.4586], ["La", "4i", 0.1523, 0, 0.9946], ["La", "4i", 0.2789, 0, 0.6957], ["La", "4i", 0.4999, 0, 0.2289], ["Sn", "4i", 0.3313, 0, 0.2727], ["Si", "2a", 0, 0, 0]], "relaxed_in": "r²SCAN", "starting_structure": "a calculated one from the Alexandria database"}, "ground_state": {"method": "r²SCAN", "program": "dft", "energy_above_hull_meV_per_atom": 76, "magnetic_order": "ferromagnetic", "kind_of_order_is_decided_in_this_method": false}, "notes_on_the_results": {"notes": ["No d or f shell in it has a moment of over 0.25 μB, so the model takes the atoms with the largest moments for its spins. Such moments needn't act as rigid spins, so its temperatures may be far off.", "In this calculation it is a metal.", "All of one atom's couplings add up to: La3 +13.9 meV. The model fades them out between 7 and 14 Å, and each sum is of the faded ones, though the chief couplings are given whole.", "Cooled in UppASD, the model ends in another collinear order, 0.04 meV per spin below this order. That gain is 0.6% of the cooled state's energy. In that state the La3–La3 pairs at 9.94 Å that are parallel in this order have a mean cosine of −1.00, and the La3–La3 pairs at 10.00 Å that are parallel in this order have a mean cosine of −1.00.", "In a classical Monte Carlo (UppASD) the cooled state orders at 18 K, against 54 K in mean field. Since that state isn't the collinear order that was calculated, only the mean-field figure, which is nearly the same for both, is given as a value. In one direction its order has next to no stiffness, since its layers or chains are hardly coupled or since couplings cancel, and a lone layer or chain of such spins never quite orders. So the Monte Carlo's figure is only an estimate: the temperature at which the order spreads across the finite sample that was simulated, or across one of its layers. Whether and where the real crystal orders would depend on its anisotropy and on quantum fluctuations, which are left out.", "The remaining notes are on the crystal's structure and ground state.", "The magnetic order is undecided, since the lowest states are too close to rank with confidence. DFT often gives a metal weak moments that the real one lacks, so this one's may not be real."]}, "run_times": {"this_property": ["r²SCAN single point (11 atoms, 48 k-points, spin-polarised, light settings): 36 s on 4 vCPUs (AMD EPYC).", "r²SCAN single point with exchange couplings (11 atoms, 315 k-points, spin-polarised): 27 min on 16 vCPUs (AMD EPYC).", "UppASD, classical Heisenberg Monte Carlo temperature scan with the model's ground state (2 spins and 64 couplings per cell, supercells of some thousands of spins): 47 s on 16 vCPUs (Intel Xeon).", "Together these used 7.3 vCPU-hours."]}}